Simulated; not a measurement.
{"formula": "Ca2LaGaO", "space_group": "P4/mmm", "property": "Bader charges", "method": {"name": "r²SCAN, with Bader's analysis of the density", "program": "our DFT code", "known_error": "In our tests on over 100 crystals, our DFT code's and VASP's mean charges of an element differed by 0.01 e in the median, and by about 0.3 e at most, in perchlorates, where our DFT code's match a calculation with all the electrons."}, "notes": ["A Bader charge is not an oxidation state: in a salt it's usually smaller, and in an alloy it also counts how the atoms share the space.", "Our own script averages the atoms' charges, and gives any maximum of the density on a bond between two like atoms of a non-metal or metalloid to those atoms.", "Electrons between the atoms, as in an electride, count as an atom's unless the density has a maximum there."], "caution": "The crystal's structure or ground state is in some doubt; see the notes after the results.", "values": {"mean_charges_e": {"Ca": 1.3, "La": 1.29, "Ga": -2.37, "O": -1.52}, "mean_basin_volumes_Å3": {"Ca": 15.0, "La": 25.2, "Ga": 45.0, "O": 14.6}}, "structure": {"cell": {"a": 4.774, "c": 5.04}, "sites": [["Ca", "2e", 0, 0.5, 0.5], ["La", "1a", 0, 0, 0], ["Ga", "1c", 0.5, 0.5, 0], ["O", "1b", 0, 0, 0.5]], "relaxed_in": "r²SCAN", "starting_structure": "a calculated one from the Alexandria database"}, "ground_state": {"method": "r²SCAN", "program": "our DFT code", "energy_above_hull_meV_per_atom": 57, "magnetic_order": "none"}, "notes_on_the_results": {"notes": ["The remaining notes are on the crystal's structure and ground state.", "The ground state's bands, in r²SCAN, touch or overlap only slightly, and that functional can close a real gap."]}, "run_times": {"this_property": ["Our DFT code, r²SCAN single point with Bader charges (5 atoms, 768 k-points): 10 s on 4 vCPUs (AMD EPYC)."]}}